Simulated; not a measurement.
{"formula": "GdRh2Si2", "space_group": "I4/mmm", "property": "relaxed structure and ground state", "method": {"name": "LAK", "program": "VASP 6.6.1", "in_general": "The crystal is relaxed with density functional theory in VASP, a plane-wave PAW code, using LAK, a meta-GGA functional, with spin. DFT starts from a learned potential's guess (PET-MAD or PET-OMat) where that lies near the starting structure, and from the starting structure too where the guess goes far. A few collinear magnetic orders are tried wherever a moment survives, and the relaxation keeps the starting symmetry unless such an order lowers it. All this is at 0 K, for perfectly ordered crystals, without zero-point energy, spin–orbit coupling, a Hubbard U or long-range dispersion forces. VASP gives the energies, forces and stresses, and our own optimiser moves the atoms and the cell, with the stress corrected for the finite cutoff."}, "structure": {"cell": {"a": 4.088, "c": 10.07}, "sites": [["Gd", "2a", 0, 0, 0], ["Rh", "4d", 0, 0.5, 0.25], ["Si", "4e", 0, 0, 0.3773]], "relaxed_in": "LAK", "starting_structure": "a calculated one from the Materials Project", "before_relaxation": {"space_group": "I4/mmm", "cell": {"a": 4.054, "c": 10.013}, "sites": [["Gd", "2a", 0, 0, 0], ["Rh", "4d", 0, 0.5, 0.25], ["Si", "4e", 0, 0, 0.3769]]}}, "values": {"volume_Å3_per_atom": 16.83, "density_g_per_cm3": 8.27, "formation_energy_eV_per_atom": -1.083, "band_gap_eV": 0.0, "magnetic_order": "antiferromagnetic", "net_spin_moment_μB_per_formula_unit": 0.0, "largest_atomic_spin_moment_μB": 7.12}, "notes_on_the_results": {"notes": ["Relaxed GdRh₂Si₂: space group I4/mmm, 5 atoms in the primitive cell, 16.83 Å³ per atom, 8.27 g/cm³", "Neighbours: Gd has 8 Si at 3.14 Å and 8 Rh at 3.24 Å. Rh has 4 Si at 2.41 Å, 4 Rh at 2.89 Å and 4 Gd at 3.24 Å. Si has 4 Rh at 2.41 Å, 1 Si at 2.47 Å and 4 Gd at 3.14 Å.", "Formation energy: −1.083 eV per atom, from ferromagnetic hcp Gd (space group P6_3/mmc), fcc Rh (space group Fm-3m) and Si (space group Fd-3m).", "Magnetism: antiferromagnetic, with no net moment. Spins are parallel out to 5.78 Å, and opposed in all of the Gd–Gd pairs at 5.81 Å and in none at 8.18 Å. The spins form alternating (001) layers, 5.0 Å apart. The moments within atomic spheres, whose radii are about 0.4 of each atom's shortest bond and so grow with it, are Gd ±7.12 μB.", "This is the lowest state found from four collinear starts. On the structure relaxed from parallel spins, rougher runs with fewer k-points give the states these energies in meV per Gd, by the share of Gd–Gd pairs that are opposed: this order (none at 4.09 Å and 2/3 at 5.79 Å), −20; all at 4.09 Å and 1/3 at 5.79 Å, −15.8; half at 4.09 Å and 2/3 at 5.79 Å, −0.7; parallel, 0. With each relaxed and with the full k-points, this state lies 22 meV per Gd below parallel spins.", "Band gap (LAK): none, so it is a metal. Its electrons could fill whole bands, but these overlap the next by at least 1.99 eV. The density of states at the Fermi level, averaged over about 0.1 eV, is 0.26 per eV per atom."]}, "run_times": {"this_calculation": ["VASP, LAK single point, 6 runs (spin-polarised): from 58 s (5 atoms, 75 k-points, light settings) to 10 min (10 atoms, 128 k-points, light settings) on 4 vCPUs, summing to 29 min.", "VASP, LAK single point, 2 runs (10 atoms, spin-polarised): 3.7 min (144 k-points, light settings) and 6.5 min (288 k-points) on 16 vCPUs.", "The learned potential PET-OMat, finite-difference Hessian to precondition DFT's relaxation, 2 runs: 9 s (10 atoms) and 13 s (5 atoms) on 4 vCPUs (AMD EPYC).", "VASP, LAK relaxation, 2 runs (spin-polarised, 3 steps): 3.4 min (5 atoms, 243 k-points) and 20 min (10 atoms, 288 k-points) on 16 vCPUs (Intel Xeon).", "VASP, LAK single point with band energies (10 atoms, 288 k-points, bands at 91 k-points, spin-polarised): 11 min on 16 vCPUs (Intel Xeon).", "Together these used 14 vCPU-hours."]}}